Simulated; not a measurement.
{"formula": "CrCoRh6", "space_group": "P4/mmm", "property": "altermagnetism and spin splitting", "method": {"name": "r²SCAN", "program": "dft", "known_error": "Its classing of a given order agreed with a second analysis for all 137 antiferromagnets in our tests, so it is as sure as the calculated order and structure."}, "notes": ["In the calculated order, spins are opposed in all of the Co–Co pairs at 3.75 Å and in all of the Cr–Cr pairs at 3.75 Å. The real crystal's pattern can be another.", "The remaining notes are on the crystal's structure and ground state.", "r²SCAN puts the magnetic metals Cr, Fe and Co too low in energy beside many of their compounds, so one that has been made can seem unstable, most of all where that element is among its competing phases.", "r²SCAN can give a metal moments that are too large, or that the real one lacks, and can choose the wrong order."], "values": {"is_altermagnet": false, "largest_spin_moment_within_a_sphere_μB": 2.61}, "structure": {"cell": {"a": 5.338, "c": 3.753}, "sites": [["Cr", "1a", 0, 0, 0], ["Co", "1c", 0.5, 0.5, 0], ["Rh", "2f", 0, 0.5, 0], ["Rh", "4k", 0.2497, 0.2497, 0.5]], "relaxed_in": "r²SCAN", "starting_structure": "a calculated one from the Alexandria database"}, "ground_state": {"method": "r²SCAN", "program": "dft", "energy_above_hull_meV_per_atom": 19, "magnetic_order": "antiferromagnetic"}, "notes_on_the_results": {"notes": ["It isn't an altermagnet, since a translation takes one spin's atoms to the other's, which makes the two spins' bands the same at every k-point. None of the orders that were searched is one."]}}